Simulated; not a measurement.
{"formula": "MgIrTaO6", "space_group": "P4_2nm", "property": "phonon spectrum", "method": {"name": "harmonic phonons by finite displacements in r²SCAN", "program": "The DFT code for the forces and phonopy 4.13 for the interpolation, with our own scripts for the force constants and sums", "known_error": "In our tests of r²SCAN on magnetic insulators, mostly with a U, the highest optical frequency at Γ, without any longitudinal shift, was typically 1% from the measured one and at worst 35% (17 crystals), and the entropy, which lacks the spins' part, up to 22% too low (4)."}, "notes": ["The force constants are from frozen waves at 6 distinct wavevectors, on a superlattice that is at least 9 Å across.", "The LO–TO splitting is from Born charges and ε∞ found by perturbation theory with PBEsol+U, on the crystal as relaxed in PBEsol+U, with a U of 2.5 eV on Ir, so the longitudinal modes and the highest frequency are less sure than the rest.", "On a superlattice under 10 Å across the displacements may be off by 5% or more, since it has few of the long waves on which they rest.", "The sums over the modes are given whether or not the crystal survives to each temperature, and leave out anharmonicity, thermal expansion and the spins' part.", "An instability between the calculated wavevectors could be missed, as could a weak one to a uniform strain.", "The Debye temperature is that of a Debye spectrum with the same mean frequency, and can lie far from the usual one, which rests on the sound waves.", "The dispersion's lines are in the reciprocal axes of the conventional cell, and run from Γ up to the wave that doubles the primitive cell. A point with * is interpolated, which is least sure for the lowest branches, and can make a real mode imaginary. At ζ = 0 the longitudinal modes have their shift for that direction. On a superlattice under 10 Å across, a low mode with * can be off by half or more, as one was in our test of HfVGe.", "The values leave out spin–orbit coupling.", "The remaining notes are on the crystal's structure and ground state.", "The magnetic orders were compared without spin–orbit coupling, which is strong on Ir, and can change which is lowest.", "r²SCAN can choose the wrong magnetic order, or give one to a crystal that really has none."], "caution": "The crystal's structure or ground state is in some doubt; see the notes after the results.", "structure": {"cell": {"a": 4.644, "c": 9.248}, "sites": [["Mg", "2a", 0, 0, 0], ["Ir", "2a", 0, 0, 0.3314], ["Ta", "2a", 0, 0, 0.6642], ["O", "4c", 0.1906, 0.1906, 0.499], ["O", "4c", 0.1993, 0.1993, 0.1725], ["O", "4c", 0.2078, 0.2078, 0.8239]], "relaxed_in": "r²SCAN", "starting_structure": "a calculated one from the Alexandria database"}, "values": {"has_imaginary_modes": false, "highest_frequency_cm-1": 838, "optical_frequencies_at_gamma_cm-1": [77, 77, 129, 132, 153, 153, 180, 180, 182, 184, 202, 265, 265, 267, 271, 271, 293, 293, 330, 330, 330, 345, 346, 346, 349, 387, 397, 402, 402, 412, 452, 452, 458, 474, 474, 485, 498, 546, 556, 556, 617, 617, 624, 633, 633, 647, 652, 655, 679, 826, 838], "frequencies_at_zone_boundary_cm-1": {"Z": [55, 55, 59, 59, 109, 109, 144, 144, 159, 159, 185, 185, 185, 185, 260, 260, 269, 269, 298, 298, 304, 304, 329, 329, 346, 346, 349, 349, 404, 404, 406, 406, 454, 454, 471, 471, 474, 474, 497, 497, 554, 554, 616, 616, 631, 631, 634, 634, 643, 643, 678, 678, 835, 835], "M": [64, 64, 82, 82, 103, 103, 127, 127, 160, 160, 199, 199, 229, 229, 262, 262, 277, 277, 307, 307, 317, 317, 320, 320, 344, 344, 351, 351, 386, 386, 403, 403, 438, 438, 451, 451, 464, 464, 488, 488, 523, 523, 547, 547, 619, 619, 637, 637, 648, 648, 746, 746, 813, 813], "A": [65, 65, 86, 86, 114, 118, 118, 140, 169, 169, 178, 187, 225, 225, 254, 264, 264, 271, 304, 304, 306, 307, 314, 325, 333, 350, 369, 369, 390, 390, 409, 432, 435, 435, 452, 452, 453, 466, 485, 485, 520, 529, 547, 547, 619, 619, 637, 637, 640, 655, 744, 748, 809, 816], "X": [73, 73, 116, 116, 131, 131, 143, 143, 155, 155, 180, 180, 226, 226, 252, 252, 270, 270, 295, 295, 305, 305, 324, 324, 351, 351, 357, 357, 383, 383, 399, 399, 436, 436, 439, 439, 481, 481, 510, 510, 548, 548, 584, 584, 621, 621, 636, 636, 670, 670, 733, 733, 822, 822], "R": [77, 77, 116, 116, 134, 134, 147, 147, 157, 157, 181, 181, 214, 214, 243, 243, 282, 282, 287, 287, 299, 299, 325, 325, 340, 340, 368, 368, 389, 389, 399, 399, 434, 434, 443, 443, 497, 497, 507, 507, 545, 545, 584, 584, 608, 608, 643, 643, 669, 669, 733, 733, 821, 821]}, "dispersion_cm-1": {"(ζ, 0, 0)": {"ζ = 0": [0, 0, 0, 77, 77, 129, 132, 153, 155, 180, 182, 184, 197, 202, 265, 265, 267, 271, 280, 293, 316, 330, 330, 335, 345, 346, 349, 373, 387, 397, 402, 407, 412, 452, 452, 458, 474, 477, 485, 498, 546, 556, 613, 617, 618, 624, 633, 647, 652, 655, 679, 705, 826, 838], "ζ = 1/4*": [54, 80, 89, 90, 101, 119, 140, 141, 159, 163, 186, 192, 194, 222, 255, 258, 272, 276, 281, 299, 312, 315, 324, 334, 339, 350, 354, 372, 384, 386, 398, 411, 425, 435, 445, 452, 473, 482, 494, 511, 543, 552, 588, 604, 618, 621, 628, 648, 658, 675, 704, 725, 820, 834], "ζ = 1/2": [73, 73, 116, 116, 131, 131, 143, 143, 155, 155, 180, 180, 226, 226, 252, 252, 270, 270, 295, 295, 305, 305, 324, 324, 351, 351, 357, 357, 383, 383, 399, 399, 436, 436, 439, 439, 481, 481, 510, 510, 548, 548, 584, 584, 621, 621, 636, 636, 670, 670, 733, 733, 822, 822]}, "(ζ, ζ, 0)": {"ζ = 0": [0, 0, 0, 77, 77, 129, 132, 153, 155, 180, 182, 184, 197, 202, 265, 265, 267, 271, 280, 293, 316, 330, 330, 335, 345, 346, 349, 373, 387, 397, 402, 407, 412, 452, 452, 458, 474, 477, 485, 498, 546, 556, 613, 617, 618, 624, 633, 647, 652, 655, 679, 705, 826, 838], "ζ = 1/4*": [63, 68, 81, 91, 122, 131, 141, 141, 156, 167, 184, 193, 201, 237, 246, 247, 275, 280, 286, 297, 310, 319, 320, 326, 347, 348, 359, 374, 376, 379, 407, 408, 429, 433, 443, 450, 468, 482, 496, 503, 540, 553, 557, 610, 619, 621, 624, 636, 645, 658, 723, 752, 816, 829], "ζ = 1/2": [64, 64, 82, 82, 103, 103, 127, 127, 160, 160, 199, 199, 229, 229, 262, 262, 277, 277, 307, 307, 317, 317, 320, 320, 344, 344, 351, 351, 386, 386, 403, 403, 438, 438, 451, 451, 464, 464, 488, 488, 523, 523, 547, 547, 619, 619, 637, 637, 648, 648, 746, 746, 813, 813]}, "(0, 0, ζ)": {"ζ = 0": [0, 0, 0, 77, 77, 129, 132, 153, 153, 180, 180, 182, 202, 214, 265, 265, 267, 271, 271, 293, 293, 330, 330, 330, 345, 346, 346, 350, 397, 402, 402, 412, 452, 452, 458, 474, 474, 476, 498, 501, 556, 556, 617, 617, 623, 624, 633, 633, 647, 653, 678, 679, 832, 838], "ζ = 1/4*": [31, 31, 59, 72, 72, 133, 137, 148, 148, 176, 183, 183, 186, 205, 263, 263, 270, 270, 281, 295, 295, 323, 329, 329, 346, 346, 346, 350, 400, 403, 403, 410, 453, 453, 463, 474, 474, 475, 497, 499, 555, 555, 617, 617, 627, 627, 634, 634, 645, 649, 678, 679, 833, 838], "ζ = 1/2": [55, 55, 59, 59, 109, 109, 144, 144, 159, 159, 185, 185, 185, 185, 260, 260, 269, 269, 298, 298, 304, 304, 329, 329, 346, 346, 349, 349, 404, 404, 406, 406, 454, 454, 471, 471, 474, 474, 497, 497, 554, 554, 616, 616, 631, 631, 634, 634, 643, 643, 678, 678, 835, 835]}}, "density_of_states": {"bin_width_cm-1": 50, "percent_of_modes": [0, 6, 8, 8, 4, 10, 11, 8, 9, 7, 5, 3, 9, 3, 3, 0, 4]}, "mean_frequency_cm-1": 385, "mean_frequency_by_element_cm-1": {"Mg": 320, "Ir": 203, "Ta": 151, "O": 465}, "debye_temperature_of_the_mean_frequency_K": 738, "widest_gap_cm-1": 56, "branch_groups": [{"branches": 52, "range_cm-1": [0, 753], "kinetic_energy_percent": {"O": 65, "Ir": 11, "Mg": 12, "Ta": 12}}, {"branches": 2, "range_cm-1": [809, 838], "kinetic_energy_percent": {"O": 98}}], "zero_point_energy_meV_per_atom": 71.5, "vibrational_free_energy_meV_per_atom": {"50 K": 71, "100 K": 70, "200 K": 62, "298 K": 48, "600 K": -32, "1000 K": -193}, "vibrational_entropy_J_per_K_mol_atoms": {"50 K": 1.0, "100 K": 4.0, "200 K": 11.1, "298 K": 17.6, "600 K": 32.3, "1000 K": 44.4}, "isochoric_heat_capacity_J_per_K_mol_atoms": {"50 K": 2.3, "100 K": 6.7, "200 K": 14.2, "298 K": 18.4, "600 K": 22.9, "1000 K": 24.2}, "isochoric_specific_heat_at_298_K_J_per_g_K": 0.336, "mean_on_site_force_constant_N_per_m": {"Mg": 158, "Ir": 686, "Ta": 358, "O": 234}, "rms_displacement_along_one_axis_at_298_K_Å": {"Mg": 0.071, "Ir": 0.05, "Ta": 0.061, "O": 0.073}, "rms_displacement_along_one_axis_at_0_K_Å": {"Mg": 0.049, "Ir": 0.025, "Ta": 0.028, "O": 0.053}, "rms_displacement_by_axis_at_298_K_Å": {"Mg": {"c": 0.065, "perpendicular to c": 0.074}, "Ir": {"c": 0.048, "perpendicular to c": 0.051}, "Ta": {"c": 0.063, "perpendicular to c": 0.06}, "O": {"c": 0.068, "perpendicular to c": 0.075}}}, "ground_state": {"method": "r²SCAN", "program": "dft", "energy_above_hull_meV_per_atom": 75, "magnetic_order": "antiferromagnetic"}, "notes_on_the_results": {"notes": ["The optical frequencies at Γ are without the shift of the longitudinal modes, which takes none above the highest.", "The zone's boundary is listed only where a wave doubles the cell. The softest mode there has 51% of its kinetic energy on Ta, 34% on Ir and 11% on O, and moves the atoms mostly perpendicular to c. Ta moves furthest.", "The forces are those of its calculated antiferromagnetic order at 0 K.", "The remaining notes are on the crystal's structure and ground state.", "The ground state's band edges weren't searched for again with spin–orbit coupling, so its gap with that may be too wide.", "Without a U, the gap in r²SCAN of a compound with moments on an open d shell can be several times too narrow.", "By the formula's charges, its Ir has four 5d electrons, and in an octahedron spin–orbit coupling usually leaves such an ion with no moment (J = 0). So the real crystal may well have no moments on Ir, and no order of them. In our tests K₂OsBr₆ and Ba₂YIrO₆ kept their moments even with the coupling, though both are really non-magnetic (Warzanowski et al., doi:10.1103/PhysRevB.108.125120, 2023; and Hammerath et al., arXiv:1707.06027, 2017)."]}, "run_times": {"this_property": ["r²SCAN single point, 74 runs (spin-polarised): from 41 s (36 atoms, 256 k-points) to 13 min (72 atoms, 128 k-points) on 16 vCPUs, summing to 4.8 h.", "PBEsol+U single point, 2 runs (36 atoms, 32 k-points, spin-polarised): 15 to 16 s each on 4 vCPUs (AMD EPYC).", "PBEsol+U single point, 2 runs (36 atoms, spin-polarised): 19 s (128 k-points) and 34 s (100 k-points) on 16 vCPUs (Intel Xeon).", "PBEsol+U search for the lowest filling of the orbitals (36 atoms, 9 k-points, spin-polarised, light settings): 25 s on 4 vCPUs (AMD EPYC).", "PBEsol+U relaxation (36 atoms, 75 k-points, spin-polarised, 6 steps): 20 s on 16 vCPUs (AMD EPYC).", "PBEsol+U single point with band energies, 2 runs (36 atoms, 100 k-points, spin-polarised): 44 s (bands at 35 k-points) and 50 s (bands at 11 k-points) on 16 vCPUs (Intel Xeon).", "PBEsol+U DFPT permittivity and Born charges with their ground state (36 atoms, 100 k-points, further k-points of its own for the field's response, spin-polarised): 2.7 min on 16 vCPUs (Intel Xeon).", "phonopy, phonon spectrum and thermal properties from given force constants (18 atoms): 5 s on 4 vCPUs (Intel Xeon).", "phonopy, phonon density of states from given force constants (18 atoms): 2 s on 4 vCPUs (Intel Xeon).", "phonopy, phonon dispersion from given force constants (18 atoms): 2 s on 4 vCPUs (Intel Xeon).", "Together these used 79 vCPU-hours."]}}